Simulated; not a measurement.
{"property": "adsorption energy", "adsorbate": "SiH3(NMe2)", "adsorbate_name": "(dimethylamino)silane", "adsorbate_formula": "C2H9NSi", "surface": "bare IrO₂(110)", "series": ["Adsorption of SiH3(NMe2) on the bare (110) faces of rutile oxides, changing the metal"], "definition": "The energy of the slab with one adsorbate, less those of the relaxed clean slab and the free adsorbate, so that a negative one means binding. It has no zero-point, thermal or spin–orbit term.", "method": "Plane-wave PAW DFT, with a dipole correction and Gaussian smearing of 0.2 eV, extrapolated to none. r²SCAN+rVV10 relaxed the slabs at a cutoff of 570 eV with a shifted 2×2 mesh, and their energies are single points with a Γ-centred 3×3 mesh. rev-vdW-DF2 and vdW-DF2 each relaxed the lowest structure and its references again, with no search of its own (so a looser form may be lower in it) and with the slab scaled to its own lattice, at 510 eV (570 for vdW-DF2). The free adsorbate is in a box, at Γ with 0.01 eV of smearing, relaxed from a conformer that the learned potential OrbMol chose. The DFT code's cutoffs are the middle of a smooth edge, and its single points have its search for lower electronic states. The slab's runs have no spin.", "slab": "The slab was cut from the bulk crystal, with 3 trilayers. The lowest is held at the bulk's places. Its cell has 72 O and 36 Ir, and one adsorbate on one side, which is 0.83 per nm².", "search": "The learned potential PET-MAD with D3 and another learned potential proposed poses from 240 starts and 48 further moves. DFT took a few steps in 13 trials, and went on to relax 3. The search was for the whole molecule, and didn't look for its reactions, whose products may lie much lower. Starts were put in contact, so a barrier may lie between the gas and a structure here.", "known_errors": "Against 5 measured energies of small molecules on RuO₂, IrO₂ and TiN, r²SCAN+rVV10 failed our check. It missed them by 0.47 eV on average (41% of their mean), mostly binding too strongly. The other methods' errors in the energies were 31% in rev-vdW-DF2, 17% in vdW-DF2 and 36% in RPBE. None of those adsorbates had Si. Against the RPA on its own structures, on Cu, Ru, Mo and TiN, r²SCAN+rVV10 bound molecules more strongly by 0.42 eV on average (44%, in 38 cases), and atoms and radicals by 0.45 eV (12%, in 17). rev-vdW-DF2 did so by 21% and 13%. In 70 random cases, two searches that were at least as thorough as this one differed by over 0.05 eV in five (by up to 1.2 eV, or about 50%), and in a sixth only one of them found a minimum with the molecule whole. So a lower structure is missed in a few per cent or more. In 25 cases, 1.3 to 2 times the area moved the energy by 0.02 eV on average (1%), and 0.19 at most. On ten metallic faces two more held layers moved CO's and O's energies by 0.06 eV on average (2%), and by 0.13 at most.", "notes": ["This thin slab shears by about 0.2 Å across its rows, which a thick one may not."], "doubts": ["Some of these results are doubtful; see the notes after them."], "adsorption_energy_eV": {"r²SCAN+rVV10": -3.37, "rev-vdW-DF2": null, "vdW-DF2": -2.14}, "why_null": {"rev-vdW-DF2": "It didn't keep this form in that functional. It is split into C2H8NSi (bonded to the surface's Ir) and H (bonded to the surface's Ir). Within the adsorbate 1 Si–H bond opened."}, "agreement": "The 2 functionals agree on the sign. They span 1.23 eV, or 36% of r²SCAN+rVV10's value.", "lower_product_from_another_start": {"about": "So in r²SCAN+rVV10 the whole adsorbate is at best metastable. The barrier to this wasn't calculated and may be high, and other products may lie lower.", "binding": "It is split into C2H7NSi (bonded to the surface's Ir and O), H (bonded to the surface's O) and H (bonded to the surface's Ir). Within the adsorbate 2 Si–H bonds opened.", "energy_from_the_same_zero_eV": {"r²SCAN+rVV10": -6.6, "rev-vdW-DF2": -5.7, "vdW-DF2": -5.04}}, "in_r²SCAN+rVV10": {"geometry": {"about": "A bond here is a distance within 0.4 Å of the sum of two covalent radii, or 0.3 Å with H.", "binding": "1 of its H is bonded to 1 Ir of the surface; its Si is bonded to 1 Ir of the surface; its N is bonded to 1 Ir of the surface.", "bonds_to_the_surface": {"adsorbate H (which had bonds to 1 Si) to surface Ir (which had 5 O among its neighbours)": {"ang": [1.61], "bond_index_ICOBI": [0.47]}, "adsorbate Si (which had bonds to 3 H and 1 N) to surface Ir (which had 5 O among its neighbours)": {"ang": [2.46], "bond_index_ICOBI": [0.47]}, "adsorbate N (which had bonds to 2 C and 1 Si) to surface Ir (which had 5 O among its neighbours)": {"ang": [2.14], "bond_index_ICOBI": [0.47]}}, "height_of_its_lowest_N_over_the_outermost_O_ang": 1.0, "its_most_changed_bonds_free_and_adsorbed_ang": {"Si–H": [[1.483, 1.78], [1.483, 1.465], [1.496, 1.487]], "Si–N": [[1.717, 1.844]], "C–N": [[1.45, 1.495], [1.45, 1.492]]}, "angles_free_and_adsorbed_deg": {"at its bonded N": [[112.9, 120.3, 120.3], [105.6, 108.4, 109.4]]}, "largest_move_in_the_slab_but_for_H_ang": {"Ir": 0.22}, "shortest_distance_to_its_periodic_images_ang": 6.9}, "parts_of_the_energy_eV": {"straining_the_slab": 0.74, "straining_the_adsorbate": 1.59, "joining_the_two_in_those_shapes": -5.7}, "rVV10's_term_within_the_whole_eV": -0.61, "bader_charges_e": {"net_on_the_adsorbate's_atoms": 0.7, "at_its_closest_bonds_before_and_after": {"adsorbate H (which had bonds to 1 Si)": [-0.7, -0.26], "adsorbate Si (which had bonds to 3 H and 1 N)": [2.9, 2.77], "adsorbate N (which had bonds to 2 C and 1 Si)": [-1.54, -1.36], "surface Ir (which had 5 O among its neighbours)": [1.64, 1.22]}}, "dipole_of_the_free_adsorbate_debye": 1.03, "work_function_clean_and_covered_eV": [6.08, 5.1], "d_band_centre_of_the_clean_site_from_the_fermi_level_eV": {"Ir": -1.92}, "other_relaxed_structures": [{"binding": "Its N is bonded to 1 Ir of the surface; its Si is bonded to 1 O of the surface.", "closest_bonds": ["adsorbate N (which had bonds to 2 C and 1 Si) to surface Ir (which had 5 O among its neighbours), 2.12 Å", "adsorbate Si (which had bonds to 3 H and 1 N) to surface O (which had bonds to 2 Ir), 1.88 Å"], "energy_from_the_same_zero_eV": -2.67}], "structure": {"about": "In Å, from the slab's nearest atom, with z along the outward normal.", "cell_ang": [[11.395, 0.0, 0.0], [-4.374, 10.522, 0.0], [0.0, 0.0, 30.0]], "adsorbate": ["Si -0.55 0.98 2.19", "H 0.34 2.10 2.47", "H -0.12 -0.60 1.48", "H -0.63 0.11 3.39", "C -3.18 0.61 2.75", "N -2.29 1.57 2.03", "C -2.44 2.87 2.74", "H -4.22 0.87 2.54", "H -2.99 0.70 3.82", "H -2.99 -0.41 2.43", "H -3.48 3.19 2.66", "H -2.20 2.73 3.80", "H -1.78 3.62 2.31"], "nearest_atoms_of_the_slab": ["Ir 0.00 0.00 0.00", "O -0.75 4.52 1.02", "O -4.45 -1.00 1.00", "Ir -2.60 1.76 -0.08", "O 1.85 2.74 1.02", "O 0.67 -1.90 -0.18", "O -0.62 1.94 -0.09", "O -2.00 -0.14 -0.15", "O -1.73 -2.61 1.04", "O 2.02 0.14 -0.01", "O -3.23 3.65 -0.04", "O -4.59 1.62 -0.08", "Ir -3.06 -1.77 -0.15", "Ir -2.16 5.28 -0.14", "Ir 0.50 3.55 -0.15", "O -6.97 0.91 1.04", "Ir -5.68 0.00 -0.13", "O -3.46 6.17 1.04", "Ir -0.42 -3.51 -0.13", "Ir -5.22 3.50 -0.21", "Ir 2.64 -1.74 -0.24", "O 0.11 0.14 -2.06", "Ir 3.10 1.76 -0.13", "O -1.73 -2.62 -1.36", "O -0.84 4.40 -1.37"]}}, "as_the_other_functionals_relaxed_it": {"vdW-DF2": {"lattice_longer_by_percent": 3.3, "binding": "1 of its H is bonded to 1 Ir of the surface; its N is bonded to 1 Ir of the surface.", "bond_from_its_H_to_Ir_ang": 1.78}}, "orbital_levels_from_the_vacuum_eV": {"about": "An empty level within 1.2 eV of the vacuum is left out.", "r²SCAN+rVV10": {"free_adsorbate": {"highest_filled": -5.36}}}, "notes_on_the_results": {"doubts": ["It counts as whole, but has 1 Si–H bond stretched by over 18%, and so has gone part of the way to a reaction."]}, "runs_below": "They are those on the slab with its adsorbate, and any that ran out of memory. The references' had like inputs, and are left out with their warnings. The first steps were stopped after six on purpose, which the DFT code can call a failure.", "run_times": ["relaxations with a learned potential, and not DFT (121 atoms): 34 s on one shared H100.", "search for poses with the learned potential PET-MAD-S 1.6.0 and D3 (121 atoms): 1,024 s on 16 vCPUs (Intel Xeon).", "r²SCAN+rVV10 first steps from several poses in the DFT code, 4 runs (121 atoms): 693 to 844 s each on 8 vCPUs (AMD EPYC, Intel Xeon).", "r²SCAN+rVV10 relaxation, 3 runs (121 atoms): 417 to 697 s each on 8 vCPUs (AMD EPYC, Intel Xeon).", "r²SCAN+rVV10 single point, 3 runs (121 atoms): 371 to 613 s each on 16 vCPUs (AMD EPYC).", "rev-vdW-DF2 relaxation, 2 runs (121 atoms): 367 to 480 s each on 8 vCPUs (Intel Xeon).", "rev-vdW-DF2 single point, 2 runs (121 atoms): 95 to 96 s each on 16 vCPUs (Intel Xeon).", "vdW-DF2 relaxation, 2 runs (121 atoms): 435 to 810 s each on 8 vCPUs (Intel Xeon).", "vdW-DF2 single point, 2 runs (121 atoms): 126 to 152 s each on 16 vCPUs (AMD EPYC, Intel Xeon)."]}